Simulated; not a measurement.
{"formula": "LaRh2Sn", "space_group": "Pmmn", "property": "electric field gradients and quadrupole couplings", "method": {"name": "r²SCAN", "program": "dft", "known_error": "In our tests on 74 crystals, 83 quadrupole couplings of various elements lay typically 10% from the measured ones, and within 25% four times in five, though small ones can be far off."}, "notes": ["The gradients are for atoms at rest. Vzz is the tensor's principal value of largest size. A coupling is the size of eQVzz/h, for the isotope's tabulated quadrupole moment Q (Stone, IAEA, INDC(NDS)-0833, 2021).", "Spin–orbit coupling is left out, which can move the gradients at and beside Sn. In our tests it moved some heavy elements' by next to nothing, and Bi's in Bi₂Se₃ by over half."], "caution": "Some of these results are doubtful; see the notes after them.", "values": {"sites": {"La": {"Vzz_1e21_V_per_m2": -13.0, "asymmetry": 0.33, "Vzz_axis": "along c", "isotope": "139La", "quadrupole_coupling_size_MHz": 65.0, "highest_NQR_line_MHz": 13.8}, "Rh": {"Vzz_1e21_V_per_m2": 8.13, "asymmetry": 0.52}, "Sn": {"Vzz_1e21_V_per_m2": 10.3, "asymmetry": 0.46}}}, "structure": {"origin_choice": 2, "cell": {"a": 4.534, "b": 6.851, "c": 5.578}, "sites": [["La", "2a", 0.25, 0.25, 0.1769], ["Rh", "4e", 0.25, 0.0461, 0.6502], ["Sn", "2b", 0.25, 0.75, 0.3259]], "relaxed_in": "r²SCAN", "starting_structure": "a calculated one from the Alexandria database"}, "ground_state": {"method": "r²SCAN", "program": "dft", "energy_above_hull_meV_per_atom": 50, "magnetic_order": "none"}, "notes_on_the_results": {"notes": ["At Rh and Sn, a coarser mesh of k-points may change the gradient by up to a quarter, or by 0.04 × 10²¹ V/m² where it is small.", "The remaining notes are on the crystal's structure and ground state.", "Another structure of this formula, one from Alexandria in space group P6_3/mmc, lies 11 meV per atom below the crystal."]}, "run_times": {"this_property": ["r²SCAN single point with electric field gradients, 2 runs (8 atoms): 18 s (1,120 k-points) and 29 s (2,288 k-points) on 16 vCPUs (Intel Xeon)."]}}